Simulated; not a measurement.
{"film": "amorphous In–Ga–Zn oxide (In:Ga:Zn = 1:4:1)", "defect": "one added H", "method": "Plane-wave PAW DFT in VASP 6.6.1, with the potentials In_d, Ga_d_GW, Zn, O and H, at 450 eV, in a periodic amorphous cell of about 72 metal atoms, made self-consistent at the one k-point (¼, ¼, ¼). Each run begins with a rough one in PBEsol, which in a charged cell gives a BRMIX warning, as it starts from neutral atoms. Every run is a single point at a structure that r²SCAN relaxed in our DFT code, in a cell that a learned potential had quenched. A defect's structure is a minimum from a search about one site. It needn't be the lowest there, nor its charge the stable one. The cell has one defect for about 100 O, and a uniform background cancels any charge. Its O are matched to the perfect film's by the least movement, which also names any vacant site, and a distance from the defect is from the nearest of that site and its H. r²SCAN and LAK are meta-GGAs, and HSE06 is a screened hybrid. A shift is a core electron's binding energy, as XPS sees it, less its element's mean in the perfect cell. An initial-state shift has no hole, and is that of the depth of r²SCAN's 1s level, for the metals too. A shift with the hole comes from the cost in total energy of taking an electron from one atom's O 1s, In 3d, Ga 2p or Zn 2p shell and out of the cell, while the valence electrons relax, without spin, and the atoms and the other core electrons are held. That cost less the 1s level's depth is set against its mean over eight O, or two atoms of that metal, drawn at random from the perfect cell, and the difference is added to the initial-state shift. A defect's cell is aligned with the perfect one on the levels of the half of the atoms that lie furthest from the defect. The atoms described are any hydroxyl's O, the nearest metal to any H on metal and, where electrons are trapped, the nearby metal or pair of metals whose spheres gain most s electrons in r²SCAN. Beside an H, those must also match the metals that hold the electrons in our DFT code. If that leaves no O or no metal, the most changed one is added, which is that within 4 Å whose 1s level the defect moves most, up or down. In, Ga and Zn count as bonded to O within 2.65, 2.35 and 2.5 Å, and to H within 2.45, 2.2 and 2.25, and H to O within 1.3.", "film's_making": "The film is modelled by 8 cubic, periodic and stoichiometric cells of 174 atoms, with no surface and no hydrogen of their own. A learned potential cooled each from a melt, at 10 K/ps from 1,900 to 700 K, at no pressure. r²SCAN relaxed the cells to zero pressure, though a cube keeps a shear stress of about 1 GPa, and aged them: it put a vacancy (neutral, and +2) or a proton at each O, or a hydride beside each metal atom, relaxed, undid that and relaxed again, and kept any form that was over 0.04 eV lower with no O–O or metal–metal bond. A wider search can still find lower ones. A sputtered or ALD film isn't made so, and its structure may differ.", "known_errors": "An initial-state shift can have the wrong sign beside a defect: in our first 450 or so defects, r²SCAN's hole added 0.4 to 1.0 eV at a hydroxyl, and took 0.3 to 1.0 eV from a metal with trapped electrons, 0.2 ± 0.1 from a hydride's metal and 0.1 ± 0.2 from an O beside a vacancy. Beside a charged defect that was alone, with no free carriers, the shifts would be roughly 0.2 eV higher for each positive charge and lower for each negative one, which can be 100% of them, and that isn't added. The few drawn atoms leave the zero of the shifts with a hole unsure by about 0.04 eV, or 8% of a shift of 0.5 eV. In five defects' cells, a cutoff of 600 eV or four k-points moved r²SCAN's shifts by at most 0.01 eV, or 2% of their mean size. Between gases, such shifts were within about 5% of those of PySCF with all electrons, though each metal had only two or three gases. No larger cell was tried, and no second code has repeated a film.", "lab_check": "Against hydroxyls' measured O 1s shifts in eight crystalline hydroxides and oxyhydroxides, r²SCAN's were 14% (0.16 eV) off on average, mostly too small, which passes our bar of 25%. LAK's and HSE06's were 12% off. In amorphous InGaZnO₄, ZnGa₂O₄ and ZnAl₂O₄, seven separations of O 1s from a metal's line, less the same in that metal's own oxide, were 92% (0.23 eV) off in r²SCAN, which misses that bar, though the sources themselves scatter by 0.1 to 0.3 eV. The shifts of metal–metal bonds in GaSe and InSe had the right sign and were 33% too small, but are too few for a test. No shift at a vacancy or a hydride was checked.", "series": "XPS shifts: added H atoms in amorphous In–Ga–Zn oxide (In:Ga:Zn = 1:4:1)", "cell": {"name": "cell 8, site 73", "atoms_with_no_defect": "In12 Ga48 Zn12 O102", "side_Å": 12.8, "film's_density_g/cm³": 5.53}, "charge": "−1", "hydrogen_is": "H on metal", "atoms_within_4_Å_of_the_defect_or_described_below,_by_their_numbers_in_this_cell,_xyz_in_Å": "H 174: 0.00 0.00 0.00; Ga 41: 0.37 1.48 -0.25; O 98: -1.46 0.43 -1.98; O 129: -1.72 -1.91 0.07; Ga 32: 1.74 -1.75 -0.83; Ga 15: -2.49 -0.40 -0.67; O 94: 1.64 1.78 1.21; O 116: 1.23 -2.33 0.85; O 143: -0.32 -0.18 2.82; O 132: 2.83 -0.28 -0.29; In 3: -0.63 -2.09 1.92; O 138: 0.99 1.97 -1.90; O 141: -2.79 0.90 0.57; O 96: -0.52 2.96 0.49; Zn 68: -1.71 1.85 2.00; In 4: 0.38 0.43 -3.19; Ga 29: 1.03 1.09 2.92; O 73: 0.44 -2.76 -1.81; O 80: 1.98 -0.83 -2.56; Ga 43: -1.25 -3.11 -1.28; Ga 23: 3.36 0.79 1.07; O 118: 2.60 -0.23 2.61; Ga 31: 2.36 -2.07 2.30", "about_this_form": ["This form came from a search for H on metal, which usually isn't the lowest at this charge: in r²SCAN a hydroxyl beside a metal–metal bond is often lower.", "The film doesn't go back once this defect is undone, so its changes include a lasting rearrangement."], "atoms": [{"line": "O 1s of atom 143", "is": "the most changed O within 4 Å", "neighbours_(and_how_many_O_each_metal_has)": "Ga at 1.85 Å (5 O), Ga at 2.00 Å (6 O), In at 2.13 Å (6 O)", "from_the_defect_Å": 2.84, "in_the_perfect_film": "Ga at 1.84 Å (5 O), In at 2.14 Å (6 O), Ga at 2.21 Å (6 O), Zn at 2.23 Å (5 O)", "moved_from_there_Å": 0.19, "initial-state_shift_in_r²SCAN_eV": -0.32, "of_which_the_change_from_the_perfect_film_eV": -0.29, "shift_with_the_hole_eV": {"r²SCAN": -0.42, "LAK": -0.42, "HSE06": -0.43}}, {"line": "Ga 2p of atom 41", "is": "the nearest metal to an H on metal", "neighbours": "O at 1.83, 1.88 and 1.96 Å; H at 1.54 Å; nearest metal Ga at 2.81 Å", "from_the_defect_Å": 1.54, "in_the_perfect_film": "O at 1.82, 1.84, 1.85 and 1.90 Å; nearest metal Ga at 2.87 Å", "moved_from_there_Å": 1.38, "initial-state_shift_in_r²SCAN_eV": 0.06, "of_which_the_change_from_the_perfect_film_eV": 0.14, "shift_with_the_hole_eV": {"r²SCAN": -0.07, "LAK": -0.08, "HSE06": -0.09}}], "other_atoms_within_4_Å": {"columns": "the atom (and its neighbours), its distance from the defect in Å, its initial-state shift in r²SCAN, and the change in that from the perfect film, in eV", "rows": ["O 98 (InGa2) 2.50 -0.17 0.06", "O 129 (InGa2) 2.58 0.33 0.07", "Ga 32 (5 O) 2.61 -0.44 0.08", "Ga 15 (4 O) 2.61 0.08 0.11", "O 94 (Ga4, was Ga3) 2.71 0.19 0.21", "O 116 (InGa2) 2.77 -0.18 0.00", "O 132 (Ga3) 2.85 -0.64 0.12", "In 3 (6 O) 2.91 -0.11 -0.01", "O 138 (In2Ga) 2.91 -0.15 0.03", "O 141 (InGaZn) 2.98 -0.29 -0.13", "O 96 (Ga3Zn, was Ga3) 3.04 -0.08 -0.28", "Zn 68 (5 O) 3.22 -0.35 -0.31", "In 4 (6 O) 3.24 -0.23 0.03", "Ga 29 (5 O) 3.28 -0.23 -0.29", "O 73 (InGa2) 3.33 -0.20 0.04", "O 80 (InGa2) 3.34 -0.27 -0.05", "Ga 43 (4 O) 3.59 0.14 0.06", "Ga 23 (5 O) 3.61 -0.05 0.12", "O 118 (InGa3) 3.70 0.22 -0.09", "Ga 31 (4 O) 3.89 -0.08 -0.05"]}, "initial-state_shifts_in_r²SCAN_of_the_cell's_102_O": {"mean_change_from_the_perfect_film_of_the_12_within_4_Å_eV": -0.03, "greatest_eV": {"here": 0.85, "at_the_same_sites_in_the_perfect_film": 0.79}, "number_over_+0.8_eV": {"here": 1, "at_the_same_sites_in_the_perfect_film": 0}}, "rough_addition_to_the_shifts_beside_the_defect_if_it_were_alone,_with_no_background_or_free_carriers,_as_a_point_charge_in_the_film's_calculated_static_permittivity_eV": -0.22, "mean_seconds_for_one_hole_on_16_vCPUs,_with_the_last_two_starting_from_r²SCAN's_orbitals": {"the start in PBEsol": 254, "r²SCAN": 446, "LAK": 390, "HSE06": 2784}, "run_times": ["r²SCAN ground state, with core levels and field gradients, in VASP, 2 runs (174 to 175 atoms): 697 to 799 s each on 16 vCPUs (AMD EPYC).", "single points with a core hole in r²SCAN, then LAK, then HSE06, in VASP, 2 runs (175 atoms): 2,926 to 4,825 s each on 16 vCPUs (Intel Xeon).", "LAK ground state, with core levels and field gradients, in VASP (175 atoms): 748 s on 16 vCPUs (Intel Xeon).", "HSE06 ground state, with core levels and field gradients, in VASP (175 atoms): 2,540 s on 16 vCPUs (Intel Xeon)."]}